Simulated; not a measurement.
{"formula": "Sr2AuF6", "space_group": "Cmce", "property": "lattice thermal conductivity", "of": {"temperature_K": 600}, "method": {"name": "the phonons' Boltzmann equation with three-phonon, four-phonon and isotope scattering but none by spins, and wave-like tunnelling between branches, on forces from r²SCAN", "program": "The DFT code, phono3py 4.13 and FourPhonon 1.3, with our own scripts for the force constants", "known_error": "In our tests near 300 K, some in PBEsol, crystals that were too anharmonic for this method or had imaginary modes came out at 0.3 to 4 times the measured value."}, "notes": ["The crystal is taken as perfectly ordered, and any mixing of its elements on one kind of site, as in a solid solution, would usually lower the conductivity, and greatly if their masses differ widely.", "The forces are those of the antiferromagnetic state that was calculated, at 0 K. Heat that the spins carry is left out, and so is their scattering of phonons. That scattering would lower the lattice's part, above all where the spins are disordered. In our test at 300 K, MnF₂, MnO and MnTe, and NiO and Fe₂O₃ with a U, came out at 0.7 to 1.4 times their measured conductivities, but Cr₂O₃ at 3.4 times.", "An element's sites are numbered in the order in which the structure lists them.", "Wavevectors q are in the reciprocal axes of the conventional cell.", "The values leave out spin–orbit coupling.", "The remaining notes are on the crystal's structure and ground state.", "With spin–orbit coupling a gap in r²SCAN is usually too narrow, so it needn't be nearer the real one than the gap without.", "r²SCAN can choose the wrong magnetic order, or give one to a crystal that really has none."], "caution": "Some of these results are doubtful; see the notes after them.", "values": {"conductivity_W_per_m_K": null}, "structure": {"cell": {"a": 17.126, "b": 5.802, "c": 5.798}, "sites": [["Sr", "8d", 0.3337, 0, 0], ["Au", "4a", 0, 0, 0], ["F", "8e", 0.25, 0.2428, 0.25], ["F", "16g", 0.0887, 0.1785, 0.821]], "relaxed_in": "r²SCAN", "starting_structure": "a guess, made by putting other elements into another crystal's structure, and relaxing or resizing it with learned potentials"}, "ground_state": {"method": "r²SCAN", "program": "dft", "energy_above_hull_meV_per_atom": 40, "magnetic_order": "antiferromagnetic", "kind_of_order_is_decided_in_this_method": false}, "notes_on_the_results": {"notes": ["The conductivity isn't settled, since in displacements as large as thermal motion's at 600 K the cubic forces are 35.8% of the harmonic ones, and we trust force constants of the lattice at rest only up to 30%. The fitted force constants give no imaginary phonon.", "Its phonons' widths are on average 9.1% of their frequencies, where we trust this perturbation theory only up to 8%. The solution itself came to 1.63 W/(m K), as a mean over directions. That and the figures below may be far off, and count as no values. In our tests, crystals that were too anharmonic mostly came out at 0.4 to 0.9 times their measured conductivities, but CuI at 4 times. The force constants were fitted to the forces in 78 randomly displaced supercells, with Born charges found by perturbation theory with PBEsol+U, on the crystal as relaxed in that, with a U of 2.5 eV on Au.", "By direction, the solution came to 1.55 W/(m K) along a, 1.69 along b and 1.66 along c.", "The heat capacity is 2.52 MJ/(m³ K). In displacements as large as classical thermal motion's, the cubic forces are 36% of the harmonic ones. The strongest bonds set that figure, which says little of a loosely held atom. Over all the modes, most of which carry little heat, the phonons' widths are on average 9.1% of their frequencies. Four-phonon collisions make 19% of the scattering of those that carry the heat.", "Half of the heat is carried by phonons below 39 cm⁻¹, and nine tenths below 153, in a spectrum that reaches 479 and whose widest gap runs from 375 to 405. Half is carried by free paths of over 17 nm, in modes that hold 0.60% of the heat capacity. Half is carried by phonons that are faster than 2.1 km/s, and half by those that live longer than 7.1 ps. These medians follow whichever modes still carry the heat, so more scattering can raise them.", "By frequency, in steps of 25 cm⁻¹ from zero, the shares of the heat are 25, 38, 14, 4, 6, 3, 1, 1, 2 and 2%, with 5% above 250. By branch, counted from the lowest at each wavevector, the first 6 carry 30, 22, 21, 2, 1 and 1%, and the other 48 together 23%.", "These are the 8 modes with the largest shares of the heat on this mesh of 486 wavevectors, each with its number of equivalent wavevectors, its frequency, speed and lifetime, and their joint share: branch 3 at q = (1/3, 0, 0), ×2, 30 cm⁻¹, 4.5 km/s, 16 ps, 3.0%; branch 3 at q = (0, 0, 1/9), ×2, 26 cm⁻¹, 3.9 km/s, 22 ps, 3.0%; branch 3 at q = (0, 1/9, 0), ×2, 26 cm⁻¹, 3.9 km/s, 20 ps, 2.7%; branch 1 at q = (1/3, 1/9, 0), ×4, 20 cm⁻¹, 2.1 km/s, 38 ps, 2.7%; branch 1 at q = (1/3, 0, 1/9), ×4, 20 cm⁻¹, 2.2 km/s, 37 ps, 2.7%; branch 1 at q = (0, 1/9, 1/9), ×4, 18 cm⁻¹, 2.0 km/s, 43 ps, 2.6%; branch 1 at q = (1/3, 1/9, 1/9), ×8, 23 cm⁻¹, 2.1 km/s, 21 ps, 2.5%; branch 2 at q = (1/3, 1/9, 1/9), ×8, 25 cm⁻¹, 2.1 km/s, 18 ps, 2.2%. The modes nearest Γ also stand for the longer waves that the mesh misses, so their shares, and those of the lowest frequencies, depend on the mesh. The four-phonon rates are sampled at random, so the lifetime and share of a mode that is scattered mostly that way can be far off.", "It would be 20% higher without four-phonon scattering, the same with one isotope of each element, and the same by relaxation times. Tunnelling between modes gives 26% of it, or 0.43 W/(m K), which is left out of the shares of the heat above. Our own correction for the longest sound waves, which phono3py's mesh samples poorly, gives 11% of the conductivity. In grains of 100 nm, whose walls scatter every phonon, it is 1.37 W/(m K), or 84% as much. That includes 0.43 W/(m K) of tunnelling, which was calculated again with the walls' scattering added to the modes' widths. Of the heat in those grains, tunnelling aside, half is carried below 46 cm⁻¹ and nine tenths below 196, and the lowest three branches carry 66%. With tunnelling, the conductivity within such a grain is 1.26 W/(m K) along a, 1.45 along b and 1.41 along c. Tunnelling isn't calculated again for the mean values without four-phonon scattering and with one isotope of each element, but is held at 0.43 W/(m K).", "By the fitted force constants, the lowest optical mode at Γ is 72 cm⁻¹, moving the atoms mostly along b, with 83% of its kinetic energy on Au and 12% on F (12% on F2); and the lowest mode of the waves that double the cell, at the zone-boundary point q = (1, 0, 0), is 43 cm⁻¹, moving the atoms mostly along b, with 68% of its kinetic energy on Au, 21% on F (20% on F2) and 11% on Sr. A mode can be low because its atoms are heavy, so these shares needn't show which atom is held most loosely.", "At 600 K its phonons are strongly damped. Heat then also shifts their frequencies, which is left out, and can change the value by a third or more.", "A separate calculation of its harmonic spectrum, by frozen waves, found no imaginary mode at its own wavevectors.", "The remaining notes are on the crystal's structure and ground state.", "The magnetic order is undecided, since the lowest states are too close to rank with confidence.", "Without a U, the gap in r²SCAN of a compound with moments on an open d shell can be several times too narrow."]}, "run_times": {"this_property": ["Drawing of randomly displaced supercells: 2 s on 4 vCPUs (Intel Xeon).", "r²SCAN single point, 82 runs (spin-polarised): from 9 s (54 atoms, 6 k-points) to 2.3 min (90 atoms, 12 k-points) on 16 vCPUs, summing to 63 min.", "PBEsol+U single point, 4 runs (18 atoms, spin-polarised): from 12 s (24 k-points, light settings) to 37 s (36 k-points) on 4 vCPUs (Intel Xeon), summing to 88 s.", "PBEsol+U single point (18 atoms, 160 k-points, spin-polarised): 20 s on 16 vCPUs (Intel Xeon).", "PBEsol+U search for the lowest filling of the orbitals, 2 runs (18 atoms, 15 k-points, spin-polarised, light settings): 17 to 21 s each on 4 vCPUs (Intel Xeon).", "PBEsol+U relaxation (18 atoms, 36 k-points, spin-polarised, 5 steps): 16 s on 16 vCPUs (Intel Xeon).", "PBEsol+U single point with band energies, 2 runs (18 atoms, 160 k-points, spin-polarised): 26 s (bands at 93 k-points) and 32 s (bands at 59 k-points) on 16 vCPUs.", "PBEsol+U DFPT permittivity and Born charges with their ground state (18 atoms, 75 k-points, further k-points of its own for the field's response, spin-polarised): 94 s on 16 vCPUs (Intel Xeon).", "phono3py and FourPhonon, phonon Boltzmann transport with three-phonon scattering and randomly sampled four-phonon processes, after a fit of force constants to given forces (18 atoms, 486 three-phonon q-points): 6.5 min on 16 vCPUs (AMD EPYC).", "Together these used 20 vCPU-hours."]}}